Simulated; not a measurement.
{"material": "Be on InAs(110)", "family": "semiconductors under one contact", "design": {"semiconductor": "InAs", "face": "(110)", "contact": "Be"}, "name": "Be on InAs(110)", "semiconductor": "InAs", "semiconductor_face": "(110)", "contact": "Be", "contact_structure": "hcp", "contact_space_group": "P6_3/mmc", "spin": "none, so any magnetic order is left out", "terminating_element": null, "segregated_element": null, "method": "Periodic cells of alternating semiconductor and contact, each with two interfaces and its own orientation of the contact, which takes the strain. The learned potential PET-MAD chose each cell's endings and arrangement. Our DFT code then relaxed all but the semiconductor's middle in r²SCAN (PAW, 480 eV). A barrier joins r²SCAN's Fermi level to the bulk's HSE06 band edges through the electrostatic potential in that middle, with spin–orbit coupling in the valence edge. It and the interface energy are means of the cell's two interfaces. The interface energy is against the bulk semiconductor and the strained contact, whose strain energy is the learned potential's, at the chemical potentials given, and against the pure element for any added atoms. A relaxation has settled once its forces are under 0.12 eV/Å and the next step promises under 0.03 eV, or once they are under 0.35 eV/Å and two steps have gained under 0.03 eV.", "check_against_measurements": {"summary": "The calculated electron barriers were compared with 84 published values, for cleanly laid metals and a few silicides on 16 semiconductors, and their difference between two semiconductors under one contact was 0.42 eV off (root mean square), or 0.38 eV without two partly finished cases. Diamond, SiC, GaN and ZnO were then set aside, as their barriers had been 0.6 to 1.2 eV off in separate checks of changing the contact, and on the other eleven it was 0.30 eV off, against 0.58 eV for predicting none, with barriers that were 0.16 eV too low on average, and nearly 0.4 eV on ZnS, ZnTe and CdTe. The difference between two contacts on one III–V crystal was worse than predicting none, and so was that between two nitrides or other such compounds on Si or Ge. On Ge, counting a later comparison, six of the seven contacts that were calculated under 0.35 eV measure 0.49 to 0.60. The ordered alloys, InAs, GaSb, AlSb, AlP, BP, BAs, BeTe, CdSe, the polar faces of CdS, compound contacts on any of these but Si and Ge, hole barriers, interface energies and the effect of changing the face are unchecked.", "properties": {"electron barrier": {"bar": "missed, with an error in a change of 0.42 eV, against a bar of 0.40 and 1.50 for predicting no change, once two partly finished cases are counted", "least_change_taken_as_resolved": "0.45 eV"}}, "failed": {"a barrier's change between two contacts on one III–V crystal": "an error in a change of 0.22 eV, against a bar of 0.40 and 0.17 for predicting no change", "a barrier's change between two nitrides or other such compounds on Si or Ge": "an error in a change of 0.36 eV, against a bar of 0.40 and 0.26 for predicting no change"}}, "notes": ["arsenic's chemical potential is against its layers as r²SCAN relaxed them, which lie much further apart than in grey arsenic", "every interface is clean and at 0 K; the search lets the outer 3 to 4 Å of each crystal mix, which for a reactive metal can take up most or all of the contact, as that may be only 11 Å thick", "the search is short and can miss the lowest arrangement, and the barriers have no image lowering or band bending", "the k-mesh is shifted to leave out the zone's centre, so states at a band's very edge aren't sampled; a negative barrier means that the Fermi level lies in the band, and its size is rough", "VASP supplied the band edges' small steps from the k-mesh to the true extrema, and the spin–orbit shift"], "caution": "Some of these results are doubtful; see the notes after them.", "electron_barrier_eV": -0.74, "hole_barrier_eV": 0.99, "hse06_band_gap_eV": 0.25, "interface_energy_J_per_m2": 1.71, "values_are": "means over the cells", "cells_without_a_result": 0, "barrier_standard_error_eV": 0.1, "barrier_standard_error_is": "from the 0.14 eV by which such a contact's cells usually scatter", "chemical_potentials_against_the_elements_eV": {"In": -0.39, "As": -0.39, "Be": 0.0}, "cells": [{"contact_face": "(0001)", "contact_strains_percent": [4.2, 0.6], "area_angstrom2": 79.1, "formula": "As36Be136In36", "electron_barrier_eV": -0.76, "hole_barrier_eV": 1.01, "interface_energy_J_per_m2": 1.7, "k_mesh": [4, 2, 1], "largest_force_eV_per_angstrom": 0.117, "relaxation_settled": true, "thickest_mixed_layer_angstrom": 0.0, "contact_atoms": 136, "contact_atoms_over_3.6_angstrom_from_the_semiconductors": 102, "structure_from_the_learned_potential": {"lattice_angstrom": [[0.0, 6.108, 0.0], [-12.957, 0.0, 0.0], [6.441, 1.054, 40.607]], "species": ["Be", "Be", "Be", "Be", "Be", "Be", "Be", "Be", "Be", "Be", "Be", "Be", "Be", "Be", "Be", "Be", "Be", "Be", "Be", "Be", "Be", "Be", "Be", "Be", "Be", "Be", "Be", "Be", "Be", "Be", "Be", "Be", "Be", "Be", "As", "As", "As", "In", "In", "In", "In", "In", "As", "In", "As", "As", "As", "As", "As", "In", "In", "In", "In", "As", "In", "As", "In", "As", "In", "As", "In", "As", "In", "As", "In", "As", "In", "As", "In", "As", "In", "As", "In", "As", "In", "As", "In", "As", "In", "As", "In", "As", "In", "As", "In", "As", "In", "As", "In", "In", "In", "As", "As", "As", "As", "As", "In", "In", "As", "In", "In", "In", "In", "As", "As", "As", "Be", "Be", "Be", "Be", "Be", "Be", "Be", "Be", "Be", "Be", "Be", "Be", "Be", "Be", "Be", "Be", "Be", "Be", "Be", "Be", "Be", "Be", "Be", "Be", "Be", "Be", "Be", "Be", "Be", "Be", "Be", "Be", "Be", "Be", "Be", "Be", "Be", "Be", "Be", "Be", "Be", "Be", "Be", "Be", "Be", "Be", "Be", "Be", "Be", "Be", "Be", "Be", "Be", "Be", "Be", "Be", "Be", "Be", "Be", "Be", "Be", "Be", "Be", "Be", "Be", "Be", "Be", "Be", "Be", "Be", "Be", "Be", "Be", "Be", "Be", "Be", "Be", "Be", "Be", "Be", "Be", "Be", "Be", "Be", "Be", "Be", "Be", "Be", "Be", "Be", "Be", "Be", "Be", "Be", "Be", "Be", "Be", "Be", "Be", "Be", "Be", "Be"], "cartesian_positions_angstrom": [[-4.092, 5.431, -15.895], [-12.469, 4.715, -15.899], [-1.798, 5.09, -15.898], [-7.898, 4.026, -15.88], [-8.666, 0.044, -15.87], [-10.171, 4.351, -15.86], [-0.274, 0.773, -15.855], [-6.384, 5.808, -15.846], [-1.044, 2.946, -15.845], [-5.611, 3.663, -15.837], [-7.127, 1.873, -15.832], [-11.694, 2.574, -15.836], [-2.557, 1.151, -15.828], [-9.427, 2.205, -15.826], [-3.308, 3.315, -15.823], [-10.948, 0.399, -15.821], [-4.836, 1.502, -15.806], [-0.548, 5.497, -14.177], [-5.138, 0.145, -14.136], [-2.849, 5.873, -14.124], [-11.256, 5.152, -14.103], [-8.154, 2.751, -14.098], [-6.669, 4.501, -14.083], [-12.731, 3.439, -14.084], [-8.927, 4.812, -14.074], [-2.045, 3.812, -14.048], [-7.394, 0.552, -14.042], [-4.353, 4.16, -14.037], [-9.7, 0.885, -14.031], [-11.971, 1.258, -14.022], [-1.262, 1.663, -14.014], [-3.538, 2.032, -13.971], [-5.864, 2.377, -13.959], [-10.45, 3.046, -13.927], [-10.758, 1.68, -11.979], [-6.372, 1.417, -11.941], [-2.27, 1.503, -11.944], [-12.917, 6.069, -11.85], [-8.632, 6.012, -11.818], [-4.273, 5.793, -11.797], [-6.504, 3.01, -9.764], [-2.142, 3.042, -9.748], [-0.012, 4.605, -9.701], [-10.802, 3.133, -9.694], [-8.62, 4.579, -9.674], [-4.324, 4.475, -9.607], [-10.799, 1.534, -7.6], [-2.15, 1.528, -7.59], [-6.481, 1.528, -7.587], [-4.318, 0.024, -7.514], [-0.003, 0.021, -7.51], [-8.632, 0.03, -7.504], [-10.797, 3.054, -5.399], [0.0, 4.581, -5.399], [-6.478, 3.054, -5.399], [-8.638, 4.581, -5.399], [-2.16, 3.054, -5.399], [-4.319, 4.581, -5.399], [-8.638, 0.0, -3.239], [-10.797, 1.527, -3.239], [-4.319, 0.0, -3.239], [-6.478, 1.527, -3.239], [0.0, 0.0, -3.239], [-2.16, 1.527, -3.239], [-6.478, 3.054, -1.08], [-8.638, 4.581, -1.08], [-2.16, 3.054, -1.08], [-4.319, 4.581, -1.08], [-10.797, 3.054, -1.08], [0.0, 4.581, -1.08], [-4.319, 0.0, 1.08], [-6.478, 1.527, 1.08], [0.0, 0.0, 1.08], [-2.16, 1.527, 1.08], [-8.638, 0.0, 1.08], [-10.797, 1.527, 1.08], [-2.16, 3.054, 3.239], [-4.319, 4.581, 3.239], [-10.797, 3.054, 3.239], [0.0, 4.581, 3.239], [-6.478, 3.054, 3.239], [-8.638, 4.581, 3.239], [0.0, 0.0, 5.399], [-2.16, 1.527, 5.399], [-8.638, 0.0, 5.399], [-10.797, 1.527, 5.399], [-4.319, 0.0, 5.399], [-6.478, 1.527, 5.399], [-2.175, 3.091, 7.5], [-10.797, 3.085, 7.501], [-6.473, 3.081, 7.505], [-12.951, 4.58, 7.581], [-4.333, 4.594, 7.604], [-8.638, 4.593, 7.61], [-2.191, 1.425, 9.583], [-6.461, 1.507, 9.674], [-8.662, 0.089, 9.7], [-12.948, 0.027, 9.701], [-10.815, 1.582, 9.703], [-4.343, 6.035, 9.817], [-2.022, 2.726, 11.775], [-6.506, 2.923, 11.825], [-10.791, 3.068, 11.843], [-0.12, 4.648, 11.911], [-4.18, 4.398, 11.996], [-8.61, 4.78, 12.016], [-8.314, 0.073, 13.947], [-3.746, 5.506, 13.955], [-1.404, 5.12, 13.967], [-12.112, 4.73, 14.002], [-7.55, 3.977, 14.022], [-9.87, 4.344, 14.028], [-5.303, 3.646, 14.025], [-2.208, 1.17, 14.023], [-10.616, 0.424, 14.059], [-6.017, 5.846, 14.067], [-0.716, 2.883, 14.077], [-6.801, 1.813, 14.076], [-9.111, 2.154, 14.079], [-12.873, 0.808, 14.077], [-3.006, 3.273, 14.084], [-4.52, 1.488, 14.087], [-11.38, 2.488, 14.162], [-6.308, 4.496, 15.807], [-2.49, 5.934, 15.808], [-1.728, 3.783, 15.816], [-10.873, 5.196, 15.826], [-0.204, 5.569, 15.824], [-12.409, 3.398, 15.836], [-4.782, 0.172, 15.828], [-9.366, 0.867, 15.836], [-7.836, 2.678, 15.841], [-4.022, 4.141, 15.837], [-8.593, 4.843, 15.841], [-7.076, 0.532, 15.846], [-3.249, 1.97, 15.849], [-5.55, 2.323, 15.85], [-10.107, 3.027, 15.865], [-0.988, 1.611, 15.863], [-11.629, 1.234, 15.887], [-4.504, 1.48, 17.63], [-3.743, 5.437, 17.616], [-2.979, 3.28, 17.617], [-6.79, 1.835, 17.644], [-6.027, 5.792, 17.618], [-5.265, 3.637, 17.614], [-9.076, 2.189, 17.632], [-8.317, 0.035, 17.622], [-7.552, 3.988, 17.612], [-11.364, 2.554, 17.649], [-10.602, 0.398, 17.634], [-9.84, 4.346, 17.622], [-0.694, 2.923, 17.625], [-12.894, 0.761, 17.633], [-12.13, 4.713, 17.618], [-2.221, 1.126, 17.638], [-1.457, 5.079, 17.607], [-4.78, 0.168, 19.404], [-4.019, 4.12, 19.403], [-3.256, 1.967, 19.412], [-7.068, 0.524, 19.404], [-6.306, 4.475, 19.395], [-5.541, 2.323, 19.412], [-9.353, 0.882, 19.407], [-8.592, 4.833, 19.404], [-7.828, 2.68, 19.409], [-11.641, 1.243, 19.419], [-10.88, 5.193, 19.401], [-10.116, 3.038, 19.416], [-0.969, 1.607, 19.414], [-0.208, 5.557, 19.405], [-12.402, 3.401, 19.409], [-2.496, 5.918, 19.395], [-1.733, 3.761, 19.4], [-4.503, 1.475, 21.194], [-3.742, 5.422, 21.185], [-2.98, 3.272, 21.192], [-6.79, 1.834, 21.193], [-6.029, 5.783, 21.173], [-5.266, 3.63, 21.188], [-9.077, 2.195, 21.193], [-8.315, 0.035, 21.183], [-7.553, 3.989, 21.185], [-11.365, 2.556, 21.203], [-10.603, 0.397, 21.184], [-9.842, 4.348, 21.191], [-0.692, 2.916, 21.191], [-12.888, 0.759, 21.195], [-12.129, 4.708, 21.188], [-2.216, 1.117, 21.19], [-1.456, 5.068, 21.177], [-4.777, 0.16, 22.96], [-4.021, 4.109, 22.977], [-3.26, 1.956, 22.983], [-7.061, 0.518, 22.946], [-6.306, 4.469, 22.961], [-5.54, 2.315, 22.98], [-9.352, 0.89, 22.965], [-8.596, 4.829, 22.966], [-7.83, 2.676, 22.979], [-11.641, 1.246, 22.975], [-10.878, 5.192, 22.958], [-10.117, 3.041, 22.99], [-0.97, 1.607, 22.98], [-0.207, 5.554, 22.965], [-12.403, 3.4, 22.984], [-2.492, 5.91, 22.944], [-1.736, 3.758, 22.973]]}, "structure_relaxed_in_r2scan": {"lattice_angstrom": [[0.0, 6.108, 0.0], [-12.957, 0.0, 0.0], [6.429, 1.096, 40.555]], "species": ["Be", "Be", "Be", "Be", "Be", "Be", "Be", "Be", "Be", "Be", "Be", "Be", "Be", "Be", "Be", "Be", "Be", "Be", "Be", "Be", "Be", "Be", "Be", "Be", "Be", "Be", "Be", "Be", "Be", "Be", "Be", "Be", "Be", "Be", "As", "As", "As", "In", "In", "In", "In", "In", "As", "In", "As", "As", "As", "As", "As", "In", "In", "In", "In", "As", "In", "As", "In", "As", "In", "As", "In", "As", "In", "As", "In", "As", "In", "As", "In", "As", "In", "As", "In", "As", "In", "As", "In", "As", "In", "As", "In", "As", "In", "As", "In", "As", "In", "As", "In", "In", "In", "As", "As", "As", "As", "As", "In", "In", "As", "In", "In", "In", "In", "As", "As", "As", "Be", "Be", "Be", "Be", "Be", "Be", "Be", "Be", "Be", "Be", "Be", "Be", "Be", "Be", "Be", "Be", "Be", "Be", "Be", "Be", "Be", "Be", "Be", "Be", "Be", "Be", "Be", "Be", "Be", "Be", "Be", "Be", "Be", "Be", "Be", "Be", "Be", "Be", "Be", "Be", "Be", "Be", "Be", "Be", "Be", "Be", "Be", "Be", "Be", "Be", "Be", "Be", "Be", "Be", "Be", "Be", "Be", "Be", "Be", "Be", "Be", "Be", "Be", "Be", "Be", "Be", "Be", "Be", "Be", "Be", "Be", "Be", "Be", "Be", "Be", "Be", "Be", "Be", "Be", "Be", "Be", "Be", "Be", "Be", "Be", "Be", "Be", "Be", "Be", "Be", "Be", "Be", "Be", "Be", "Be", "Be", "Be", "Be", "Be", "Be", "Be", "Be"], "cartesian_positions_angstrom": [[-4.072, 5.433, -15.863], [-12.456, 4.7, -15.878], [-1.791, 5.073, -15.883], [-7.888, 4.024, -15.862], [-8.657, 0.034, -15.862], [-10.164, 4.339, -15.85], [-0.263, 0.759, -15.852], [-6.378, 5.788, -15.833], [-1.034, 2.933, -15.828], [-5.606, 3.661, -15.817], [-7.112, 1.858, -15.81], [-11.687, 2.554, -15.81], [-2.535, 1.143, -15.812], [-9.418, 2.191, -15.806], [-3.293, 3.314, -15.797], [-10.94, 0.382, -15.813], [-4.814, 1.496, -15.773], [-0.548, 5.506, -14.168], [-5.171, 0.163, -14.109], [-2.83, 5.877, -14.114], [-11.254, 5.149, -14.084], [-8.162, 2.766, -14.094], [-6.678, 4.501, -14.065], [-12.741, 3.439, -14.08], [-8.952, 4.827, -14.065], [-2.031, 3.827, -14.035], [-7.418, 0.542, -14.051], [-4.371, 4.171, -14.012], [-9.715, 0.881, -14.05], [-11.975, 1.251, -14.025], [-1.258, 1.652, -13.994], [-3.539, 2.042, -13.954], [-5.862, 2.38, -13.941], [-10.448, 3.054, -13.91], [-10.743, 1.659, -11.931], [-6.352, 1.355, -11.929], [-2.332, 1.503, -11.897], [-12.943, 6.137, -11.865], [-8.654, 5.998, -11.831], [-4.253, 5.728, -11.803], [-6.512, 2.997, -9.798], [-2.155, 3.073, -9.754], [-0.029, 4.65, -9.701], [-10.807, 3.174, -9.728], [-8.61, 4.598, -9.648], [-4.35, 4.483, -9.558], [-10.802, 1.575, -7.6], [-2.155, 1.554, -7.578], [-6.487, 1.553, -7.572], [-4.326, 0.047, -7.524], [0.0, 0.04, -7.528], [-8.64, 0.049, -7.521], [-10.797, 3.054, -5.399], [0.0, 4.581, -5.399], [-6.478, 3.054, -5.399], [-8.638, 4.581, -5.399], [-2.16, 3.054, -5.399], [-4.319, 4.581, -5.399], [-8.638, 0.0, -3.239], [-10.797, 1.527, -3.239], [-4.319, 0.0, -3.239], [-6.478, 1.527, -3.239], [0.0, 0.0, -3.239], [-2.16, 1.527, -3.239], [-6.478, 3.054, -1.08], [-8.638, 4.581, -1.08], [-2.16, 3.054, -1.08], [-4.319, 4.581, -1.08], [-10.797, 3.054, -1.08], [0.0, 4.581, -1.08], [-4.319, 0.0, 1.08], [-6.478, 1.527, 1.08], [0.0, 0.0, 1.08], [-2.16, 1.527, 1.08], [-8.638, 0.0, 1.08], [-10.797, 1.527, 1.08], [-2.16, 3.054, 3.239], [-4.319, 4.581, 3.239], [-10.797, 3.054, 3.239], [0.0, 4.581, 3.239], [-6.478, 3.054, 3.239], [-8.638, 4.581, 3.239], [0.0, 0.0, 5.399], [-2.16, 1.527, 5.399], [-8.638, 0.0, 5.399], [-10.797, 1.527, 5.399], [-4.319, 0.0, 5.399], [-6.478, 1.527, 5.399], [-2.169, 3.092, 7.532], [-10.787, 3.09, 7.53], [-6.472, 3.088, 7.532], [-12.948, 4.6, 7.578], [-4.326, 4.608, 7.58], [-8.632, 4.625, 7.602], [-2.194, 1.414, 9.57], [-6.441, 1.531, 9.667], [-8.644, 0.111, 9.736], [-12.94, 0.025, 9.747], [-10.809, 1.595, 9.705], [-4.347, 6.022, 9.836], [-2.063, 2.663, 11.814], [-6.51, 2.927, 11.853], [-10.78, 3.086, 11.869], [-0.145, 4.548, 11.881], [-4.172, 4.367, 11.96], [-8.59, 4.741, 11.978], [-8.297, 0.054, 13.944], [-3.734, 5.48, 13.944], [-1.392, 5.101, 13.967], [-12.095, 4.713, 14.002], [-7.535, 3.964, 14.068], [-9.859, 4.333, 14.058], [-5.285, 3.64, 14.051], [-2.202, 1.154, 14.033], [-10.607, 0.413, 14.073], [-6.006, 5.844, 14.069], [-0.694, 2.878, 14.092], [-6.799, 1.805, 14.079], [-9.085, 2.134, 14.098], [-12.846, 0.812, 14.107], [-2.996, 3.26, 14.131], [-4.506, 1.475, 14.096], [-11.357, 2.485, 14.176], [-6.31, 4.509, 15.819], [-2.497, 5.937, 15.808], [-1.727, 3.785, 15.828], [-10.869, 5.207, 15.838], [-0.204, 5.582, 15.818], [-12.408, 3.415, 15.844], [-4.784, 0.185, 15.833], [-9.366, 0.878, 15.849], [-7.836, 2.68, 15.859], [-4.031, 4.145, 15.84], [-8.601, 4.845, 15.838], [-7.087, 0.54, 15.837], [-3.251, 1.969, 15.864], [-5.548, 2.334, 15.861], [-10.102, 3.039, 15.887], [-0.981, 1.628, 15.87], [-11.628, 1.243, 15.892], [-4.504, 1.489, 17.63], [-3.74, 5.449, 17.602], [-2.97, 3.282, 17.615], [-6.786, 1.835, 17.632], [-6.022, 5.801, 17.61], [-5.267, 3.645, 17.612], [-9.072, 2.197, 17.633], [-8.308, 0.046, 17.609], [-7.544, 3.992, 17.61], [-11.36, 2.554, 17.647], [-10.598, 0.408, 17.628], [-9.838, 4.354, 17.623], [-0.689, 2.93, 17.622], [-12.884, 0.772, 17.631], [-12.123, 4.722, 17.61], [-2.215, 1.129, 17.624], [-1.452, 5.081, 17.595], [-4.784, 0.196, 19.39], [-4.023, 4.145, 19.394], [-3.264, 1.992, 19.407], [-7.071, 0.551, 19.391], [-6.307, 4.505, 19.386], [-5.545, 2.348, 19.401], [-9.356, 0.912, 19.398], [-8.598, 4.86, 19.397], [-7.837, 2.706, 19.405], [-11.645, 1.272, 19.414], [-10.881, 5.221, 19.391], [-10.117, 3.063, 19.411], [-0.974, 1.635, 19.405], [-0.214, 5.587, 19.391], [-12.407, 3.427, 19.399], [-2.5, 5.943, 19.381], [-1.738, 3.788, 19.392], [-4.5, 1.491, 21.177], [-3.74, 5.442, 21.164], [-2.974, 3.29, 21.175], [-6.789, 1.852, 21.176], [-6.026, 5.805, 21.156], [-5.262, 3.648, 21.175], [-9.074, 2.215, 21.179], [-8.311, 0.055, 21.162], [-7.55, 4.01, 21.17], [-11.36, 2.572, 21.196], [-10.599, 0.416, 21.167], [-9.834, 4.369, 21.18], [-0.688, 2.936, 21.178], [-12.885, 0.777, 21.177], [-12.126, 4.732, 21.174], [-2.213, 1.136, 21.17], [-1.449, 5.089, 21.16], [-4.783, 0.196, 22.933], [-4.025, 4.148, 22.96], [-3.269, 1.992, 22.962], [-7.07, 0.553, 22.924], [-6.312, 4.511, 22.937], [-5.545, 2.346, 22.956], [-9.357, 0.924, 22.942], [-8.598, 4.869, 22.946], [-7.833, 2.716, 22.96], [-11.648, 1.284, 22.963], [-10.885, 5.237, 22.946], [-10.121, 3.081, 22.98], [-0.974, 1.638, 22.956], [-0.21, 5.593, 22.94], [-12.404, 3.443, 22.969], [-2.502, 5.948, 22.926], [-1.742, 3.796, 22.952]]}}, {"contact_face": "(0001)", "contact_strains_percent": [3.8, -4.6], "area_angstrom2": 105.5, "formula": "As48Be192In48", "electron_barrier_eV": -0.72, "hole_barrier_eV": 0.97, "interface_energy_J_per_m2": 1.73, "k_mesh": [4, 2, 1], "largest_force_eV_per_angstrom": 0.068, "relaxation_settled": true, "thickest_mixed_layer_angstrom": 0.0, "contact_atoms": 192, "contact_atoms_over_3.6_angstrom_from_the_semiconductors": 144, "structure_from_the_learned_potential": {"lattice_angstrom": [[8.638, 0.0, 0.0], [0.0, 12.216, 0.0], [-3.284, -2.279, 40.632]], "species": ["Be", "Be", "Be", "Be", "Be", "Be", "Be", "Be", "Be", "Be", "Be", "Be", "Be", "Be", "Be", "Be", "Be", "Be", "Be", "Be", "Be", "Be", "Be", "Be", "Be", "Be", "Be", "Be", "Be", "Be", "Be", "Be", "Be", "Be", "Be", "Be", "Be", "Be", "Be", "Be", "Be", "Be", "Be", "Be", "Be", "Be", "Be", "Be", "As", "As", "As", "As", "In", "In", "In", "In", "In", "In", "In", "In", "As", "As", "As", "As", "As", "As", "As", "As", "In", "In", "In", "In", "In", "As", "In", "As", "In", "As", "In", "As", "In", "As", "In", "As", "In", "As", "In", "As", "In", "As", "In", "As", "In", "As", "In", "As", "In", "As", "In", "As", "In", "As", "In", "As", "In", "As", "In", "As", "In", "As", "In", "As", "In", "As", "In", "As", "In", "As", "In", "As", "In", "In", "In", "In", "As", "As", "As", "As", "As", "As", "As", "As", "In", "In", "In", "In", "In", "In", "In", "In", "As", "As", "As", "As", "Be", "Be", "Be", "Be", "Be", "Be", "Be", "Be", "Be", "Be", "Be", "Be", "Be", "Be", "Be", "Be", "Be", "Be", "Be", "Be", "Be", "Be", "Be", "Be", "Be", "Be", "Be", "Be", "Be", "Be", "Be", "Be", "Be", "Be", "Be", "Be", "Be", "Be", "Be", "Be", "Be", "Be", "Be", "Be", "Be", "Be", "Be", "Be", "Be", "Be", "Be", "Be", "Be", "Be", "Be", "Be", "Be", "Be", "Be", "Be", "Be", "Be", "Be", "Be", "Be", "Be", "Be", "Be", "Be", "Be", "Be", "Be", "Be", "Be", "Be", "Be", "Be", "Be", "Be", "Be", "Be", "Be", "Be", "Be", "Be", "Be", "Be", "Be", "Be", "Be", "Be", "Be", "Be", "Be", "Be", "Be", "Be", "Be", "Be", "Be", "Be", "Be", "Be", "Be", "Be", "Be", "Be", "Be", "Be", "Be", "Be", "Be", "Be", "Be", "Be", "Be", "Be", "Be", "Be", "Be", "Be", "Be", "Be", "Be", "Be", "Be", "Be", "Be", "Be", "Be", "Be", "Be", "Be", "Be", "Be", "Be", "Be", "Be", "Be", "Be", "Be", "Be", "Be", "Be"], "cartesian_positions_angstrom": [[0.54, 6.053, -15.897], [4.859, 6.053, -15.897], [0.561, 10.162, -15.898], [4.88, 10.162, -15.898], [3.786, 4.055, -15.898], [8.123, 12.16, -15.896], [8.105, 4.055, -15.898], [3.804, 12.16, -15.896], [5.943, 4.026, -15.862], [1.624, 4.026, -15.862], [7.04, 10.134, -15.861], [2.721, 10.134, -15.861], [0.563, 2.002, -15.853], [4.882, 2.002, -15.853], [3.784, 8.111, -15.853], [8.103, 8.111, -15.853], [7.037, 2.002, -15.84], [2.718, 2.002, -15.84], [1.628, 8.11, -15.84], [2.697, 6.06, -15.844], [5.946, 8.11, -15.84], [7.016, 6.06, -15.844], [1.648, 12.168, -15.842], [5.967, 12.168, -15.842], [8.13, 2.777, -14.114], [3.811, 2.777, -14.114], [0.539, 8.885, -14.112], [4.858, 8.885, -14.112], [3.764, 6.791, -14.108], [8.083, 6.791, -14.108], [0.582, 0.684, -14.103], [4.902, 0.684, -14.103], [4.858, 4.739, -14.077], [0.539, 4.739, -14.077], [8.131, 10.846, -14.077], [3.812, 10.846, -14.077], [5.953, 10.839, -14.074], [1.634, 10.839, -14.074], [2.718, 4.73, -14.074], [7.036, 4.73, -14.074], [5.92, 6.778, -14.011], [1.601, 6.778, -14.011], [2.744, 0.673, -14.011], [7.063, 0.673, -14.011], [5.97, 2.731, -13.93], [1.651, 2.731, -13.93], [2.701, 8.839, -13.928], [7.02, 8.839, -13.928], [6.805, 7.663, -11.94], [1.849, 1.55, -11.942], [6.168, 1.55, -11.942], [2.486, 7.663, -11.94], [4.625, 6.011, -11.798], [0.306, 6.011, -11.798], [8.344, 12.114, -11.796], [4.024, 12.114, -11.796], [6.406, 9.168, -9.728], [6.561, 3.061, -9.731], [2.242, 3.061, -9.731], [2.088, 9.168, -9.728], [0.089, 4.561, -9.676], [4.408, 4.561, -9.676], [4.243, 10.668, -9.672], [8.562, 10.668, -9.672], [6.458, 7.635, -7.59], [2.185, 1.528, -7.591], [6.504, 1.528, -7.591], [2.139, 7.635, -7.59], [8.624, 6.129, -7.513], [4.337, 0.023, -7.511], [4.305, 6.129, -7.513], [0.018, 0.023, -7.511], [2.16, 3.054, -5.399], [0.0, 10.689, -5.399], [2.16, 9.162, -5.399], [0.0, 4.581, -5.399], [6.478, 3.054, -5.399], [4.319, 10.689, -5.399], [6.478, 9.162, -5.399], [4.319, 4.581, -5.399], [4.319, 6.108, -3.239], [2.16, 1.527, -3.239], [4.319, 12.216, -3.239], [2.16, 7.635, -3.239], [0.0, 6.108, -3.239], [6.478, 1.527, -3.239], [0.0, 12.216, -3.239], [6.478, 7.635, -3.239], [6.478, 9.162, -1.08], [4.319, 4.581, -1.08], [6.478, 3.054, -1.08], [4.319, 10.689, -1.08], [2.16, 9.162, -1.08], [0.0, 4.581, -1.08], [2.16, 3.054, -1.08], [0.0, 10.689, -1.08], [0.0, 0.0, 1.08], [6.478, 7.635, 1.08], [0.0, 6.108, 1.08], [6.478, 1.527, 1.08], [4.319, 0.0, 1.08], [2.16, 7.635, 1.08], [4.319, 6.108, 1.08], [2.16, 1.527, 1.08], [2.16, 3.054, 3.239], [0.0, 10.689, 3.239], [2.16, 9.162, 3.239], [0.0, 4.581, 3.239], [6.478, 3.054, 3.239], [4.319, 10.689, 3.239], [6.478, 9.162, 3.239], [4.319, 4.581, 3.239], [4.319, 6.108, 5.399], [2.16, 1.527, 5.399], [4.319, 0.0, 5.399], [2.16, 7.635, 5.399], [0.0, 6.108, 5.399], [6.478, 1.527, 5.399], [0.0, 0.0, 5.399], [6.478, 7.635, 5.399], [2.131, 3.085, 7.5], [6.45, 3.085, 7.5], [2.168, 9.191, 7.502], [6.487, 9.191, 7.502], [4.334, 10.695, 7.6], [4.285, 4.588, 7.6], [0.015, 10.695, 7.6], [8.604, 4.588, 7.6], [2.208, 1.517, 9.661], [6.527, 1.517, 9.661], [2.081, 7.624, 9.665], [6.4, 7.624, 9.665], [4.248, 6.126, 9.734], [4.36, 0.019, 9.734], [0.041, 0.019, 9.734], [8.566, 6.126, 9.734], [1.79, 9.068, 11.785], [6.109, 9.068, 11.785], [6.799, 2.953, 11.787], [2.48, 2.953, 11.787], [3.916, 10.753, 11.965], [8.235, 10.753, 11.965], [4.673, 4.641, 11.967], [0.354, 4.641, 11.967], [4.817, 5.894, 13.934], [0.498, 5.894, 13.934], [8.087, 12.002, 13.935], [3.768, 12.002, 13.935], [0.556, 9.91, 13.975], [4.874, 9.91, 13.975], [3.708, 3.801, 13.976], [8.027, 3.801, 13.976], [5.926, 7.871, 14.054], [4.834, 1.758, 14.055], [1.607, 7.871, 14.054], [0.515, 1.758, 14.055], [8.071, 7.864, 14.057], [3.752, 7.864, 14.057], [2.661, 1.762, 14.055], [6.98, 1.762, 14.055], [5.923, 11.993, 14.056], [1.604, 11.993, 14.056], [6.981, 5.885, 14.057], [2.662, 5.885, 14.057], [5.889, 3.793, 14.067], [1.57, 3.793, 14.068], [7.013, 9.898, 14.07], [2.694, 9.898, 14.07], [5.919, 10.65, 15.814], [6.981, 4.542, 15.814], [2.662, 4.542, 15.814], [1.6, 10.65, 15.814], [0.515, 8.608, 15.831], [4.834, 8.608, 15.831], [3.746, 2.5, 15.834], [8.065, 2.5, 15.834], [4.818, 4.548, 15.833], [0.499, 4.548, 15.833], [8.081, 10.655, 15.833], [3.762, 10.655, 15.833], [0.52, 0.458, 15.838], [4.839, 0.458, 15.838], [3.74, 6.564, 15.839], [8.059, 6.564, 15.84], [5.901, 6.573, 15.843], [6.998, 0.464, 15.843], [1.582, 6.573, 15.843], [2.679, 0.464, 15.843], [5.908, 2.481, 15.856], [1.589, 2.481, 15.856], [6.991, 8.588, 15.858], [2.672, 8.588, 15.858], [4.828, 1.756, 17.632], [5.904, 3.794, 17.623], [4.835, 9.9, 17.613], [5.912, 11.936, 17.63], [6.984, 1.755, 17.645], [8.064, 3.792, 17.614], [4.826, 5.831, 17.62], [5.913, 7.863, 17.644], [6.994, 9.902, 17.624], [8.072, 11.938, 17.62], [0.509, 1.756, 17.632], [1.585, 3.794, 17.623], [6.987, 5.828, 17.63], [8.071, 7.864, 17.634], [0.516, 9.9, 17.613], [1.593, 11.936, 17.63], [2.666, 1.755, 17.645], [3.745, 3.792, 17.614], [0.507, 5.831, 17.62], [1.594, 7.863, 17.644], [2.675, 9.902, 17.624], [3.753, 11.938, 17.62], [2.668, 5.828, 17.63], [3.752, 7.864, 17.634], [5.908, 2.498, 19.412], [6.986, 4.531, 19.406], [5.912, 10.639, 19.406], [6.992, 0.46, 19.412], [8.068, 2.5, 19.41], [0.507, 4.533, 19.408], [5.907, 6.568, 19.411], [6.99, 8.606, 19.416], [8.073, 10.641, 19.408], [0.513, 0.461, 19.411], [1.589, 2.498, 19.412], [2.667, 4.531, 19.406], [8.066, 6.569, 19.413], [0.511, 8.607, 19.407], [1.594, 10.639, 19.406], [2.673, 0.46, 19.412], [3.749, 2.5, 19.41], [4.826, 4.533, 19.408], [1.588, 6.568, 19.411], [2.671, 8.606, 19.416], [3.754, 10.641, 19.408], [4.832, 0.461, 19.411], [3.748, 6.569, 19.413], [4.83, 8.607, 19.407], [4.827, 1.755, 21.183], [5.904, 3.792, 21.19], [4.833, 9.9, 21.188], [5.912, 11.936, 21.195], [6.987, 1.751, 21.195], [8.064, 3.793, 21.194], [4.826, 5.828, 21.195], [5.91, 7.863, 21.185], [6.992, 9.9, 21.196], [8.07, 11.934, 21.196], [0.508, 1.755, 21.183], [1.585, 3.792, 21.19], [6.986, 5.826, 21.196], [8.07, 7.86, 21.194], [0.514, 9.9, 21.188], [1.593, 11.936, 21.195], [2.668, 1.751, 21.195], [3.745, 3.793, 21.194], [0.507, 5.828, 21.195], [1.592, 7.863, 21.185], [2.674, 9.9, 21.196], [3.751, 11.934, 21.196], [2.667, 5.826, 21.196], [3.75, 7.86, 21.194], [5.906, 2.492, 22.956], [6.982, 4.531, 22.988], [5.915, 10.642, 22.978], [6.995, 0.459, 22.988], [8.067, 2.5, 22.968], [0.503, 4.534, 22.978], [5.904, 6.569, 22.974], [6.988, 8.607, 22.97], [8.074, 10.639, 22.989], [0.514, 0.461, 22.973], [1.587, 2.492, 22.956], [2.663, 4.531, 22.988], [8.061, 6.567, 22.988], [0.512, 8.6, 22.955], [1.596, 10.642, 22.978], [2.676, 0.459, 22.988], [3.748, 2.5, 22.968], [4.822, 4.534, 22.978], [1.585, 6.569, 22.974], [2.67, 8.607, 22.97], [3.755, 10.639, 22.989], [4.833, 0.461, 22.973], [3.742, 6.567, 22.988], [4.831, 8.6, 22.955]]}, "structure_relaxed_in_r2scan": {"lattice_angstrom": [[8.638, 0.0, 0.0], [0.0, 12.216, 0.0], [-3.271, -2.273, 40.655]], "species": ["Be", "Be", "Be", "Be", "Be", "Be", "Be", "Be", "Be", "Be", "Be", "Be", "Be", "Be", "Be", "Be", "Be", "Be", "Be", "Be", "Be", "Be", "Be", "Be", "Be", "Be", "Be", "Be", "Be", "Be", "Be", "Be", "Be", "Be", "Be", "Be", "Be", "Be", "Be", "Be", "Be", "Be", "Be", "Be", "Be", "Be", "Be", "Be", "As", "As", "As", "As", "In", "In", "In", "In", "In", "In", "In", "In", "As", "As", "As", "As", "As", "As", "As", "As", "In", "In", "In", "In", "In", "As", "In", "As", "In", "As", "In", "As", "In", "As", "In", "As", "In", "As", "In", "As", "In", "As", "In", "As", "In", "As", "In", "As", "In", "As", "In", "As", "In", "As", "In", "As", "In", "As", "In", "As", "In", "As", "In", "As", "In", "As", "In", "As", "In", "As", "In", "As", "In", "In", "In", "In", "As", "As", "As", "As", "As", "As", "As", "As", "In", "In", "In", "In", "In", "In", "In", "In", "As", "As", "As", "As", "Be", "Be", "Be", "Be", "Be", "Be", "Be", "Be", "Be", "Be", "Be", "Be", "Be", "Be", "Be", "Be", "Be", "Be", "Be", "Be", "Be", "Be", "Be", "Be", "Be", "Be", "Be", "Be", "Be", "Be", "Be", "Be", "Be", "Be", "Be", "Be", "Be", "Be", "Be", "Be", "Be", "Be", "Be", "Be", "Be", "Be", "Be", "Be", "Be", "Be", "Be", "Be", "Be", "Be", "Be", "Be", "Be", "Be", "Be", "Be", "Be", "Be", "Be", "Be", "Be", "Be", "Be", "Be", "Be", "Be", "Be", "Be", "Be", "Be", "Be", "Be", "Be", "Be", "Be", "Be", "Be", "Be", "Be", "Be", "Be", "Be", "Be", "Be", "Be", "Be", "Be", "Be", "Be", "Be", "Be", "Be", "Be", "Be", "Be", "Be", "Be", "Be", "Be", "Be", "Be", "Be", "Be", "Be", "Be", "Be", "Be", "Be", "Be", "Be", "Be", "Be", "Be", "Be", "Be", "Be", "Be", "Be", "Be", "Be", "Be", "Be", "Be", "Be", "Be", "Be", "Be", "Be", "Be", "Be", "Be", "Be", "Be", "Be", "Be", "Be", "Be", "Be", "Be", "Be"], "cartesian_positions_angstrom": [[0.532, 6.063, -15.908], [4.851, 6.063, -15.908], [0.56, 10.162, -15.904], [4.879, 10.162, -15.904], [3.776, 4.056, -15.899], [8.118, 12.169, -15.911], [8.095, 4.056, -15.899], [3.799, 12.169, -15.911], [5.942, 4.034, -15.866], [1.623, 4.034, -15.866], [7.028, 10.142, -15.865], [2.709, 10.142, -15.865], [0.551, 2.0, -15.864], [4.87, 2.0, -15.864], [3.783, 8.115, -15.866], [8.102, 8.115, -15.866], [7.032, 1.998, -15.837], [2.713, 1.998, -15.837], [1.62, 8.108, -15.836], [2.693, 6.067, -15.859], [5.939, 8.108, -15.836], [7.012, 6.067, -15.859], [1.638, 12.173, -15.856], [5.956, 12.173, -15.856], [8.125, 2.8, -14.128], [3.806, 2.8, -14.128], [0.532, 8.913, -14.135], [4.851, 8.913, -14.135], [3.758, 6.828, -14.112], [8.077, 6.828, -14.112], [0.575, 0.713, -14.113], [4.894, 0.713, -14.113], [4.858, 4.762, -14.072], [0.539, 4.762, -14.072], [8.119, 10.873, -14.07], [3.8, 10.873, -14.07], [5.956, 10.858, -14.08], [1.636, 10.858, -14.08], [2.7, 4.754, -14.079], [7.019, 4.754, -14.079], [5.92, 6.808, -14.025], [1.602, 6.808, -14.025], [2.737, 0.698, -14.028], [7.056, 0.698, -14.028], [5.956, 2.759, -13.922], [1.637, 2.759, -13.922], [2.697, 8.869, -13.916], [7.016, 8.869, -13.916], [6.894, 7.62, -11.911], [1.784, 1.529, -11.907], [6.103, 1.529, -11.907], [2.575, 7.621, -11.911], [4.709, 5.982, -11.818], [0.39, 5.982, -11.818], [8.278, 12.112, -11.815], [3.959, 12.112, -11.815], [6.423, 9.154, -9.756], [6.558, 3.046, -9.745], [2.24, 3.046, -9.745], [2.104, 9.154, -9.756], [0.087, 4.547, -9.67], [4.406, 4.547, -9.67], [4.256, 10.658, -9.678], [8.575, 10.658, -9.678], [6.466, 7.64, -7.574], [2.184, 1.527, -7.571], [6.503, 1.527, -7.571], [2.147, 7.639, -7.574], [8.631, 6.124, -7.543], [4.338, 0.011, -7.545], [4.312, 6.124, -7.543], [0.018, 0.011, -7.545], [2.16, 3.054, -5.399], [0.0, 10.689, -5.399], [2.16, 9.162, -5.399], [0.0, 4.581, -5.399], [6.478, 3.054, -5.399], [4.319, 10.689, -5.399], [6.478, 9.162, -5.399], [4.319, 4.581, -5.399], [4.319, 6.108, -3.239], [2.16, 1.527, -3.239], [4.319, 12.216, -3.239], [2.16, 7.635, -3.239], [0.0, 6.108, -3.239], [6.478, 1.527, -3.239], [0.0, 12.216, -3.239], [6.478, 7.635, -3.239], [6.478, 9.162, -1.08], [4.319, 4.581, -1.08], [6.478, 3.054, -1.08], [4.319, 10.689, -1.08], [2.16, 9.162, -1.08], [0.0, 4.581, -1.08], [2.16, 3.054, -1.08], [0.0, 10.689, -1.08], [0.0, 0.0, 1.08], [6.478, 7.635, 1.08], [0.0, 6.108, 1.08], [6.478, 1.527, 1.08], [4.319, 0.0, 1.08], [2.16, 7.635, 1.08], [4.319, 6.108, 1.08], [2.16, 1.527, 1.08], [2.16, 3.054, 3.239], [0.0, 10.689, 3.239], [2.16, 9.162, 3.239], [0.0, 4.581, 3.239], [6.478, 3.054, 3.239], [4.319, 10.689, 3.239], [6.478, 9.162, 3.239], [4.319, 4.581, 3.239], [4.319, 6.108, 5.399], [2.16, 1.527, 5.399], [4.319, 0.0, 5.399], [2.16, 7.635, 5.399], [0.0, 6.108, 5.399], [6.478, 1.527, 5.399], [0.0, 0.0, 5.399], [6.478, 7.635, 5.399], [2.136, 3.08, 7.532], [6.455, 3.08, 7.532], [2.16, 9.182, 7.533], [6.478, 9.182, 7.533], [4.325, 10.696, 7.573], [4.29, 4.594, 7.575], [0.006, 10.696, 7.573], [8.609, 4.594, 7.575], [2.215, 1.507, 9.659], [6.534, 1.507, 9.659], [2.053, 7.621, 9.663], [6.372, 7.621, 9.663], [4.217, 6.118, 9.751], [4.369, 0.007, 9.741], [0.05, 0.007, 9.741], [8.536, 6.118, 9.751], [1.733, 9.071, 11.795], [6.052, 9.071, 11.795], [6.833, 2.949, 11.797], [2.514, 2.949, 11.797], [3.869, 10.733, 11.92], [8.188, 10.733, 11.92], [4.704, 4.606, 11.911], [0.385, 4.606, 11.911], [4.817, 5.881, 13.884], [0.498, 5.881, 13.884], [8.086, 11.992, 13.896], [3.767, 11.992, 13.896], [0.55, 9.9, 13.991], [4.869, 9.9, 13.991], [3.715, 3.794, 13.986], [8.034, 3.794, 13.986], [5.917, 7.86, 14.037], [4.825, 1.738, 14.057], [1.598, 7.86, 14.037], [0.506, 1.738, 14.057], [8.078, 7.835, 14.061], [3.76, 7.835, 14.061], [2.665, 1.753, 14.045], [6.984, 1.753, 14.045], [5.928, 11.984, 14.064], [1.609, 11.984, 14.064], [6.976, 5.876, 14.066], [2.657, 5.876, 14.066], [5.888, 3.781, 14.091], [1.569, 3.781, 14.091], [7.009, 9.889, 14.084], [2.69, 9.889, 14.084], [5.922, 10.658, 15.826], [6.979, 4.553, 15.828], [2.66, 4.553, 15.828], [1.604, 10.658, 15.826], [0.511, 8.607, 15.837], [4.83, 8.607, 15.837], [3.755, 2.506, 15.838], [8.074, 2.506, 15.838], [4.82, 4.553, 15.822], [0.501, 4.553, 15.822], [8.082, 10.657, 15.824], [3.763, 10.657, 15.824], [0.532, 0.461, 15.833], [4.851, 0.461, 15.833], [3.733, 6.568, 15.842], [8.052, 6.568, 15.842], [5.904, 6.577, 15.832], [6.999, 0.471, 15.834], [1.585, 6.577, 15.832], [2.68, 0.471, 15.834], [5.91, 2.495, 15.855], [1.591, 2.495, 15.855], [6.99, 8.6, 15.851], [2.671, 8.6, 15.851], [4.828, 1.76, 17.633], [5.904, 3.794, 17.625], [4.841, 9.898, 17.606], [5.917, 11.943, 17.636], [6.986, 1.761, 17.634], [8.061, 3.793, 17.609], [4.828, 5.843, 17.607], [5.913, 7.868, 17.629], [6.995, 9.902, 17.627], [8.077, 11.952, 17.61], [0.509, 1.76, 17.633], [1.585, 3.794, 17.625], [6.985, 5.84, 17.642], [8.071, 7.865, 17.638], [0.522, 9.898, 17.606], [1.598, 11.943, 17.636], [2.667, 1.761, 17.634], [3.742, 3.793, 17.609], [0.508, 5.843, 17.607], [1.594, 7.868, 17.629], [2.676, 9.902, 17.627], [3.758, 11.952, 17.61], [2.666, 5.84, 17.642], [3.752, 7.865, 17.638], [5.911, 2.5, 19.415], [6.984, 4.541, 19.412], [5.917, 10.647, 19.406], [6.996, 0.47, 19.424], [8.072, 2.504, 19.414], [0.508, 4.542, 19.407], [5.909, 6.579, 19.412], [6.99, 8.609, 19.413], [8.076, 10.647, 19.412], [0.522, 0.467, 19.413], [1.592, 2.5, 19.415], [2.665, 4.541, 19.412], [8.065, 6.576, 19.426], [0.512, 8.61, 19.414], [1.598, 10.647, 19.406], [2.677, 0.47, 19.424], [3.753, 2.504, 19.414], [4.827, 4.542, 19.407], [1.59, 6.579, 19.412], [2.672, 8.609, 19.413], [3.757, 10.647, 19.412], [4.841, 0.467, 19.413], [3.746, 6.576, 19.426], [4.831, 8.61, 19.414], [4.829, 1.763, 21.195], [5.904, 3.796, 21.197], [4.839, 9.903, 21.189], [5.914, 11.941, 21.206], [6.987, 1.76, 21.202], [8.065, 3.799, 21.202], [4.832, 5.836, 21.197], [5.914, 7.869, 21.191], [6.996, 9.906, 21.208], [8.077, 11.946, 21.206], [0.51, 1.763, 21.195], [1.585, 3.796, 21.197], [6.987, 5.838, 21.215], [8.072, 7.868, 21.204], [0.52, 9.903, 21.189], [1.595, 11.941, 21.206], [2.668, 1.76, 21.202], [3.746, 3.799, 21.202], [0.513, 5.836, 21.197], [1.596, 7.869, 21.191], [2.677, 9.906, 21.208], [3.758, 11.946, 21.206], [2.668, 5.838, 21.215], [3.753, 7.868, 21.204], [5.913, 2.498, 22.978], [6.985, 4.542, 23.004], [5.919, 10.652, 22.986], [6.998, 0.471, 23.015], [8.072, 2.508, 22.98], [0.507, 4.548, 22.987], [5.909, 6.583, 22.979], [6.994, 8.61, 22.977], [8.079, 10.648, 23.005], [0.522, 0.472, 22.985], [1.594, 2.498, 22.978], [2.666, 4.542, 23.004], [8.068, 6.578, 23.018], [0.516, 8.609, 22.978], [1.6, 10.652, 22.986], [2.679, 0.471, 23.015], [3.753, 2.508, 22.98], [4.826, 4.548, 22.987], [1.59, 6.583, 22.979], [2.675, 8.61, 22.977], [3.76, 10.648, 23.005], [4.841, 0.472, 22.985], [3.749, 6.578, 23.018], [4.835, 8.609, 22.978]]}}], "notes_on_the_results": {"notes": ["at electron barriers under 0.11 eV the Fermi level is inside r²SCAN's own conduction band, whose electrons may hold the barrier up"]}, "run_times": ["structure search with the learned potential PET-MAD, 4 runs (208 to 288 atoms): 998 to 2,491 s each on 16 vCPUs (AMD EPYC).", "r²SCAN relaxation in our DFT code (208 atoms): 184 s on 16 vCPUs (AMD EPYC).", "r²SCAN single point in our DFT code (208 atoms): 1,485 s on 16 vCPUs (AMD EPYC).", "r²SCAN relaxation in our DFT code (288 atoms): 124 s on 60 vCPUs (AMD EPYC).", "r²SCAN single point in our DFT code (288 atoms): 89 s on 60 vCPUs (AMD EPYC)."]}